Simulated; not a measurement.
{"formula": "Cu3Ir3S8", "space_group": "R-3m", "property": "orbital make-up of the electronic states", "method": {"name": "r²SCAN, with Löwdin's projections of the states", "program": "our DFT code", "known_error": "In our tests on 61 crystals, our DFT code and VASP agreed within 0.05 eV on a centre and 1 point on a share nine times in ten, but another choice of orbitals often changes a share by 10 to 60% of itself, and typically moves a centre by 0.1 eV, or by 0.3 for an early metal's d and 0.7 for a metal's p."}, "notes": ["Our DFT code projects the states on free atoms' orbitals, made orthogonal by Löwdin's method, and our own script averages over energy, so counts and shares are approximate.", "A shell's centre is the mean energy of the middle 80% of its filled states, over all its element's atoms, and its marks are the means around their 10% and 90% points. Its count includes its share of the bonds, so a formally empty shell has one too.", "Energies are from the Fermi level, and states are counted down to −12 eV, or −17 for S 3p. A shell may have gaps between its marks, so its centre is a mean and needn't be a level. Weight in a distant band can pull a mark far out, and the centre too.", "Densities of states are of both spins, and are converged to about 5%, except beside narrow peaks and in dips. Those at the Fermi level are averaged over about 0.1 eV, so beside a steep edge they take in its tail.", "The rest of the states lies in shells that aren't named, such as most elements' outer s, or in no orbital, as between the atoms. Most metals' empty p shells aren't projected on, so their neighbours' counts and shares take in part of that weight.", "These states are calculated without spin–orbit coupling, which would split Ir 5d."], "structure": {"cell": {"a": 7.003, "c": 16.779}, "sites": [["Cu", "3a", 0, 0, 0], ["Cu", "6c", 0, 0, 0.3786], ["Ir", "9d", 0.5, 0, 0.5], ["S", "6c", 0, 0, 0.2404], ["S", "18h", 0.1551, 0.8449, 0.0878]], "relaxed_in": "r²SCAN", "starting_structure": "a calculated one from the Alexandria database"}, "values": {"filled_shells": {"Cu 3d": {"electrons_per_atom": 9.5, "centre_eV": -2.77, "lower_mark_eV": -4.6, "upper_mark_eV": -1.4}, "Ir 5d": {"electrons_per_atom": 7.5, "centre_eV": -3.08, "lower_mark_eV": -6.0, "upper_mark_eV": -0.8}, "S 3p": {"electrons_per_atom": 4.5, "centre_eV": -4.12, "lower_mark_eV": -6.5, "upper_mark_eV": -0.8}}, "states_at_the_fermi_level_per_eV_per_atom": 0.62, "mean_states_per_eV_per_atom_in_ranges_from_the_fermi_level": {"−1.5 to 0 eV": 0.8, "−0.3 to 0 eV": 0.77, "0 to 0.3 eV": 0.63, "0 to 1.5 eV": 0.19}, "shares_at_the_fermi_level_percent": {"S 3p": 54, "Ir 5d": 22, "Cu 3d": 19, "the rest": 4}, "states_at_the_fermi_level_per_eV_per_atom_of_its_element": {"Cu 3d": 0.56, "Ir 5d": 0.65, "S 3p": 0.59}}, "ground_state": {"method": "r²SCAN", "program": "our DFT code", "energy_above_hull_meV_per_atom": 44, "magnetic_order": "none"}, "notes_on_the_results": {"notes": ["Within 1.5 eV of the Fermi level the density of states, per eV and atom and averaged over about 0.1 eV, is highest (1.22) at −1.35 eV. Unaveraged, it is under 0.002, as in a gap or a very light band, from about +0.82 to +1.57 eV."]}, "run_times": {"this_property": ["Our DFT code, r²SCAN single point with density of states (14 atoms, 6×6×6 k-mesh, 12×12×12 k-mesh for the density of states): 30 s on 16 vCPUs (AMD EPYC)."]}}